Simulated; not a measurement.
{"formula": "MnSb2O6Te", "space_group": "C2/c", "property": "magnetic ground state among collinear orders", "method": {"name": "r²SCAN+U (U = 1.7 eV on Mn)", "program": "dft", "known_error": "On oxides and halides with a U in our tests, it told rightly whether a magnet has a net moment or is an antiferromagnet in 158 of 184, missed measured ordered moments by 0.3 μB on average, and gave an order to 10 of 11 that really have none. Its competing phases and elements may have used one too. Put on one zero, their energies agreed within 0.13 meV per atom in nine of ten, but about one magnetic run in fifty ended in another state."}, "notes": ["The moments are spins alone, and a site's is that within a sphere whose radius is about 0.4 of its atom's shortest bond.", "The values with spin–orbit coupling rest on a further run, with no atom moved and the spins started along c. All the others leave it out.", "In our tests on oxides, the gap in r²SCAN with a U missed measured ones by 0.5 eV on average, and was about as often too wide as too narrow."], "caution": "Some of these results are doubtful; see the notes after them.", "structure": {"cell": {"a": 9.243, "b": 5.922, "c": 11.147, "beta": 101.34}, "sites": [["Mn", "4c", 0.25, 0.25, 0], ["Sb", "8f", 0.12, 0.2226, 0.5814], ["O", "8f", 0.0576, 0.1506, 0.0741], ["O", "8f", 0.1555, 0.0098, 0.8052], ["O", "8f", 0.1937, 0.4263, 0.4448], ["Te", "4e", 0, 0.1949, 0.25]], "relaxed_in": "r²SCAN+U (U = 1.7 eV on Mn)", "starting_structure": "a calculated one from the Open Quantum Materials Database"}, "values": {"magnetic_order": "antiferromagnetic", "kind_of_order_is_decided_in_this_method": true, "net_moment_μB_per_formula_unit": 0.0, "site_moments_μB": {"Mn": [4.11, -4.11]}, "with_spin_orbit": {"sizes_of_spin_moments_μB": {"Mn": 4.11}}, "without_it_on_the_same_k_points": {"sizes_of_spin_moments_μB": {"Mn": 4.11}}, "list_of_orders": [{"order": "the ground state's order (spins opposed in all of the Mn–Mn pairs at 5.49 Å, none at 6.31 Å and all at 6.50 Å)", "energy_meV_per_magnetic_atom": -2.7}, {"order": "spins opposed in all of the Mn–Mn pairs at 5.49 Å, half at 6.31 Å and half at 6.50 Å", "energy_meV_per_magnetic_atom": -2.4}, {"order": "spins opposed in half of the Mn–Mn pairs at 5.49 Å, half at 6.31 Å and half at 6.50 Å", "energy_meV_per_magnetic_atom": -2.4}, {"order": "spins opposed in half of the Mn–Mn pairs at 5.49 Å, half at 6.31 Å and none at 6.50 Å", "energy_meV_per_magnetic_atom": -2.3}, {"order": "parallel spins", "energy_meV_per_magnetic_atom": 0}]}, "ground_state": {"method": "r²SCAN+U", "program": "dft", "energy_above_hull_meV_per_atom": 194}, "notes_on_the_results": {"notes": ["By their coarse meshes of k-points, the list's energies can be several meV off.", "The crystal's relaxation moved far from the starting structure.", "Spins are opposed in all of the Mn–Mn pairs at 5.49 Å and in none at 5.92 Å. The spins form alternating (100) layers, 4.5 Å apart.", "This is the lowest state found from 14 collinear starts. The list's distances and energies, per Mn, are from rougher runs with fewer k-points, on the structure relaxed from parallel spins. With the full k-points, and relaxed only where that promised a gain, this state lies 2.7 meV per Mn below parallel spins. Relaxing this order promised next to no gain, so its structure is the one to which the parallel start relaxed. The list leaves out further states, from −2.2 up."]}}